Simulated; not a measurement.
{"title": "Diffusion of Rh through TiSi₂, by Ti vacancies", "series": ["Guests in TiSi₂, on the Ti site", "Rh in silicides, on a metal's site"], "method": "Plane-wave PAW DFT in our DFT code, in a neutral periodic cell of the ideal crystal, of fixed size, at 0 K, with no zero-point energy or spin–orbit coupling. The learned potential PET-OMat-S 1.0 proposed starting structures, and gives none of the values. r²SCAN relaxed them with quicker settings: a 2×2×2 k-mesh, a smearing of 0.2 eV, coarser grids, larger cores for a host's late metals, and plane waves that fade out around 390 eV. r²SCAN's energies are single points at those structures, on a 6×6×5 mesh (interpolated from a coarser one) with that cutoff at 450 eV and a search for lower electronic and magnetic states, and are extrapolated from a smearing of 0.1 eV to none. PBEsol, RPBE and optB86b-vdW gave single points on the coarse mesh, with spin only where r²SCAN has moments and with those structures stretched to each one's own lattice, and take r²SCAN's correction for the mesh.", "search": "The potential found 19 forms and tried 115 paths between them. r²SCAN then made 32 relaxations, screened the saddles that could matter by single points, and made 25 climbing-image elastic bands, from bent starts. No saddle's vibrations were calculated. The search allows one vacancy, within 5.8 Å of the guest, and at most one host atom on a wrong site, so it leaves out clusters of vacancies. This is diffusion through the perfect lattice, while in a real film grain boundaries are often much faster.", "definitions": "The migration barrier is the highest saddle of the lowest path found on which the guest can travel without end, over the defect's lowest form. The pair has to travel as a whole, so the vacancy must also get round the guest, or leave it and come back. A binding energy is positive where the two attract. The activation energies are the highest saddle over the lone guest on its site, with and without the cost of making the vacancy, and hold at low temperature while few guests are paired. But where a vacancy costs less than the binding energy, most guests on these sites are paired in equilibrium, so the one with equilibrium vacancies counts from the pair, and equals the migration barrier. Clusters aren't allowed for. A guest that prefers another sort of site has to pay that difference too. A removed host atom goes to a reservoir at either of two limits. Each is where the host meets that pure element (hexagonal close-packed Ti; diamond-cubic Si) or, if that comes first, where the other element's vacancies cost nothing. Each method has its own limits, which are named as in r²SCAN. These are outer bounds, which ignore antisites, the host's other compounds and any that the guest would form. A relaxation volume is by how much the defect would swell the crystal at a fixed shape (which the bulk modulus also assumes), and directions are on the conventional cell's three axes.", "known_errors": "Against measurements, the main method's activation energies with equilibrium vacancies, taken at a pure element's chemical potential or midway between the two and not at these records' narrower limits, were 51% off on average (2.25 eV, and at worst 101% too high, for Mo in MoSi₂) for 10 cases in TiC, ZrC, NbC, NiAl, MoSi₂, TiSi₂, CoSi₂ and TiN, and 9 were too high. That misses our mark for the values. The other functionals erred alike. The cell's size and the search's limits explain a part. The rest, which wasn't tested, is probably that real samples are off stoichiometry, and diffuse by clusters of defects or along boundaries. So diffusion in a real film may be many decades faster. The barrier wasn't checked apart from the other terms. In tests, a final mesh 1.6 times as dense moved 9 barriers by 0.01 eV on average (0.4% of their size, and 0.03 eV at most), and 21 vacancies' formation energies by 0.03 eV on average (1.4% of their size, and 0.13 eV at most). Cells of twice the size moved 14 barriers by 0.09 eV on average (3.0% of their size, and 0.39 eV at most), and 12 vacancies' formation energies by 0.07 eV on average (2.3% of their size, and 0.29 eV at most). VASP in our DFT code's place moved 7 barriers by 0.01 eV on average (0.3% of their size, and 0.02 eV at most), and 4 vacancies' formation energies by 0.01 eV on average (0.3% of their size, and 0.02 eV at most). The search can miss a lower path or form. Of 53 routes that a test searched again, twice as hard and with other potentials, 4 ended with a saddle or a resting form over 0.1 eV lower, and 2 with one that much higher, by up to 23% of the barrier. Binding energies are less sure in proportion. The denser mesh moved 7 of them by 0.03 eV on average (9% of their size, and 0.06 eV at most), and the larger cells moved 10 by 0.04 eV (10%, and 0.14 eV at most).", "doubts": ["Some of these results are doubtful; see the notes after them."], "host": {"name": "TiSi₂", "structure": "the C54 phase", "space_group": "Fddd (70)", "r²SCAN lattice constants, Å": [4.779, 8.227, 8.523], "r²SCAN bulk modulus, GPa": 151, "supercell": "96 sites, at least 11.85 Å from their images", "formation energy, eV per atom": {"r²SCAN": -0.53, "PBEsol": -0.67, "RPBE": -0.52, "optB86b-vdW": -0.55}, "r²SCAN mean Bader charges, e": {"Ti": 1.25, "Si": -0.62}, "r²SCAN chemical potentials, in eV from the pure elements'": {"Ti-rich": {"Ti": 0.0, "Si": -0.79}, "Si-rich": {"Ti": -1.59, "Si": 0.0}}}, "values": {"migration barrier, eV": {"r²SCAN": 4.02, "PBEsol": 4.13, "RPBE": 3.79, "optB86b-vdW": 3.9}, "vacancy's formation energy, eV": {"against pure Ti": {"r²SCAN": 4.16, "PBEsol": 4.15, "RPBE": 3.81, "optB86b-vdW": 3.96}, "Ti-rich": {"r²SCAN": 4.16, "PBEsol": 4.15, "RPBE": 3.81, "optB86b-vdW": 3.96}, "Si-rich": {"r²SCAN": 2.57, "PBEsol": 2.14, "RPBE": 2.26, "optB86b-vdW": 2.3}}, "activation energy with equilibrium vacancies, eV": {"Ti-rich": {"r²SCAN": 7.72, "PBEsol": 7.84, "RPBE": 7.19, "optB86b-vdW": 7.44}, "Si-rich": {"r²SCAN": 6.13, "PBEsol": 5.83, "RPBE": 5.64, "optB86b-vdW": 5.79}}, "binding energy of the lowest pair, eV": {"r²SCAN": 0.46, "PBEsol": 0.44, "RPBE": 0.41, "optB86b-vdW": 0.42}, "activation energy at a fixed concentration of vacancies, eV": {"r²SCAN": 3.56, "PBEsol": 3.69, "RPBE": 3.38, "optB86b-vdW": 3.48}, "r²SCAN binding energy of a pair 4.78 Å apart, partly with the quicker settings, eV": 0.08, "the path's highest hop that moves the guest": {"in which": "the guest moves 2.49 Å and an atom of Si moves 1.06 Å", "its top over the lowest pair, eV": {"r²SCAN": 3.68, "PBEsol": 4.0, "RPBE": 3.5, "optB86b-vdW": 3.66}}, "directions": "That barrier is for travel along [1 -1 0] or any equivalent. A vacancy that goes further than 5.8 Å from the guest wasn't tried, and might open more directions at that barrier.", "migration barrier within the (0 0 1) plane or any equivalent (an upper bound), eV": {"r²SCAN": 4.23, "PBEsol": 4.57, "RPBE": 3.99, "optB86b-vdW": 4.17}, "migration barrier in all three dimensions (an upper bound), eV": {"r²SCAN": 4.35, "PBEsol": 4.57, "RPBE": 4.02, "optB86b-vdW": 4.17}, "agreement": "r²SCAN, PBEsol, RPBE and optB86b-vdW put the migration barrier from 3.79 to 4.13 eV, a spread of 8% of r²SCAN's value."}, "rates": {"about": "Each is log₁₀ of a rate in s⁻¹, as ν exp(−E/kT) with that functional's energy. ν is 6.2 THz, the frequency in a sine-shaped well of the limiting hop's r²SCAN height, length and mass. That leaves out the entropy and the number of equivalent hops, which can add two or more decades, and an error of 0.1 eV is 0.75 decades at 400 °C.", "one pair's passages over the highest saddle": {"100 °C": {"r²SCAN": -41.5, "PBEsol": -43.0, "RPBE": -38.5, "optB86b-vdW": -39.9}, "400 °C": {"r²SCAN": -17.3, "PBEsol": -18.1, "RPBE": -15.6, "optB86b-vdW": -16.4}, "800 °C": {"r²SCAN": -6.1, "PBEsol": -6.6, "RPBE": -5.0, "optB86b-vdW": -5.5}}}, "the lowest form, in r²SCAN": {"form": "The guest is on a site of Ti, 0.02 Å from its centre. Empty site: Ti (3.2 Å from the guest).", "guest's nearest atoms' distances, Å": {"Si": [2.5, 2.54, 2.54, 2.55, 2.7, 2.78, 2.79, 2.8, 2.82, 2.87], "Ti": [3.2, 3.21, 3.24]}, "guest's Bader charge, e": -0.8, "guest's Bader volume, Å³": 17.8, "guest's moment, μB": 0.0, "relaxation volume, Å³": -8.2, "atoms around the guest (x y z from it, Å)": "Si -1.20 -0.72 -2.07; Si 1.21 -0.75 2.10; Si 1.19 0.80 -2.10; Si -1.20 0.76 2.12; Si 0.09 -2.70 -0.06; Si 2.36 -1.46 -0.08; Si 2.42 1.39 0.04; Si -2.44 -1.36 0.05; Si -2.44 1.41 -0.01; Si -0.01 2.87 0.02; Ti -1.18 -2.06 2.14; Ti -1.19 2.10 -2.12; Ti 1.18 2.10 2.16"}, "the highest saddle, in r²SCAN": {"on a hop in which": "an atom of Ti moves 3.24 Å", "guest's nearest atoms' distances, Å": {"Si": [2.45, 2.48, 2.5, 2.58, 2.58, 2.7, 2.72, 2.79, 2.82], "Ti": [3.11, 3.14]}, "guest's Bader charge, e": -0.91, "guest's Bader volume, Å³": 17.6, "guest's moment, μB": 0.0, "relaxation volume, Å³": 2.5, "atoms around the guest (x y z from it, Å)": "Si 0.03 -2.45 0.08; Si -1.17 0.67 2.08; Si -1.09 -0.81 -2.10; Si 1.33 -0.90 2.02; Si 1.30 0.65 -2.14; Si -2.37 1.30 -0.05; Si 0.09 2.72 -0.03; Si -2.37 -1.47 0.05; Si 2.53 1.24 -0.01; Ti -1.08 1.96 -2.16; Ti 1.29 1.96 2.08; Si 2.62 -1.81 -0.18; Ti -1.11 -2.16 2.19"}, "path": {"about": "Energies here are r²SCAN's with the quicker settings, over form A, which is the lowest with the final ones. These hops can be repeated without end, and each round advances the guest by 2.38 Å along [1 -1 0] on average.", "forms": {"A": {"energy, eV": 0.0, "form": "The guest is on a site of Ti, 0.02 Å from its centre. Empty site: Ti (3.2 Å from the guest)."}, "B": {"energy, eV": 0.31, "form": "The guest is on a site of Ti, 0.05 Å from its centre. Empty site: Ti (4.8 Å from the guest)."}, "C": {"energy, eV": 3.45, "form": "The guest lies off the sites, 1.52 Å from the nearest. Empty or shared sites: Si (1.5 Å from the guest), Si (1.5 Å from the guest), Ti (2.5 Å from the guest), Ti (2.5 Å from the guest). An atom of Si lies off the sites, 2.23 Å from the guest. An atom of Si lies off the sites, 2.23 Å from the guest."}}, "hops": [{"from": "A", "to": "B", "in which": "an atom of Ti moves 3.24 Å", "top, eV": 3.94}, {"from": "B", "to": "C", "in which": "the guest moves 2.49 Å and an atom of Si moves 1.06 Å", "top, eV": 3.64}, {"from": "C", "to": "B", "in which": "the guest moves 2.49 Å and an atom of Si moves 1.06 Å", "top, eV": 3.64}, {"from": "B", "to": "A", "in which": "an atom of Ti moves 3.24 Å", "top, eV": 3.94}, {"from": "A", "to": "A", "in which": "the guest moves 3.15 Å", "top, eV": 3.17}]}, "notes_on_the_results": {"doubts": ["A host atom's hop limits the path, and atoms can take wrong sites well under its top. Cycles with two host atoms on wrong sites weren't tried, so the barrier is an upper bound."]}, "run_times": ["r²SCAN relaxation of the perfect supercell, in our DFT code (96 atoms): 31 s on 16 vCPUs (AMD EPYC).", "r²SCAN single points at the full cutoff, on the fine mesh with a search for lower electronic states, and on the coarse mesh, in our DFT code, 9 runs (95 to 96 atoms): 315 to 1,489 s each on 16 vCPUs (AMD EPYC, Intel Xeon).", "single points in PBEsol, RPBE, optB86b-vdW, in our DFT code, 4 runs (95 to 96 atoms): 58 to 1,293 s each on 8 vCPUs (AMD EPYC, Intel Xeon).", "relaxations of a reference crystal or molecule in each functional, in our DFT code, 8 runs (1 to 8 atoms): 6 to 98 s each on 8 vCPUs (AMD EPYC).", "a search for forms and paths with the learned potential PET-OMat-S 1.0, which only proposes structures (95 atoms): 794 s on 8 vCPUs (AMD EPYC).", "a stretch of the search for the lowest path, which is many r²SCAN relaxations and elastic bands, in our DFT code, 4 runs (95 atoms): 392 to 3,154 s each on 16 vCPUs (AMD EPYC, Intel Xeon).", "a search for single sites' forms with the learned potential PET-OMat-S 1.0, which only proposes structures, 2 runs (95 to 96 atoms): 41 to 209 s each on 4 vCPUs (AMD EPYC).", "r²SCAN relaxations of one site, in our DFT code, 2 runs (95 to 96 atoms): 107 to 139 s each on 8 vCPUs (AMD EPYC, Intel Xeon)."]}